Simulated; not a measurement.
{"formula": "Sr6CaMg5", "space_group": "Cmmm", "property": "optical response and colour of a metal", "method": {"name": "r²SCAN", "program": "dft", "known_error": "In our tests on 21 metals, its reflectance near 633 nm missed the measured one by 4 percentage points in the median, but by 19 to 28 in copper, TiN and AuAl₂, and in an earlier test by 38 in VN."}, "notes": ["The spectrum is that of independent particles, without local fields or spin–orbit coupling. The free electrons' damping isn't calculated, but taken as 0.1 eV. The transitions between bands are smeared by 0.1 eV, and their lifetimes, which would smooth peaks and dips, are left out.", "A reflectance is a flat surface's at normal incidence, and the colour is that of its mirror reflection in daylight. They and ε are means over polarisations. The film is free-standing and has that mean ε, and the sunlight is AM1.5G. The sphere is far smaller than the wavelength, and a value for a range is a mean over photon energy.", "The lowest plasmon is taken as the first energy at which ε₁ rises through zero with an ε₂ under 2, or under 5 if that zero is sharp. The strongest peak of energy loss can lie far higher. Over 8 eV ε₁ often grazes zero, so the plasmon can be many eV wide, and another zero could have counted. Its energy hasn't been tested against measurement."], "structure": {"cell": {"a": 6.004, "b": 18, "c": 8.631}, "sites": [["Sr", "4k", 0, 0, 0.2675], ["Sr", "8n", 0, 0.3271, 0.2566], ["Ca", "2b", 0.5, 0, 0], ["Mg", "2c", 0.5, 0, 0.5], ["Mg", "4i", 0, 0.1568, 0], ["Mg", "4j", 0, 0.1657, 0.5]], "relaxed_in": "r²SCAN", "starting_structure": "a calculated one from the Alexandria database"}, "values": {"unscreened_plasma_energy_of_free_electrons_eV": 2.87, "least_unscreened_plasma_energy_over_polarisations_eV": 2.67, "polarisation_of_plasmon_and_onset": "along c", "lowest_plasmon_eV": 8.04, "interband_onset_eV": null, "reflectance_percent": {"450 nm": 55, "550 nm": 55, "633 nm": 56, "650 nm": 58}, "permittivity_at_633_nm": {"ε1": -5.1, "ε2": 7.3}, "interband_ε2": {"0.5 eV": 74, "0.75 eV": 35, "1 eV": 18, "1.25 eV": 12, "1.5 eV": 8.2, "2 eV": 7.3, "3 eV": 4.6, "5 eV": 1.5}, "plasmonic_quality_−ε1/ε2_at_633_nm": 0.7, "colour_CIELAB": {"L*": 79, "a*": 0, "b*": 0, "C*": 0}, "sunlight_absorbed_by_an_opaque_piece_percent": 33, "daylight_through_a_10_nm_film_percent": 47, "width_of_hyperbolic_range_eV": 0.0, "absorption_of_a_small_sphere_in_water_um2_per_um3": {"400 to 700 nm": 43, "700 to 1350 nm": 7.9}, "mean_interband_ε2_from_800_to_2500_nm": 25}, "ground_state": {"method": "r²SCAN", "program": "dft", "energy_above_hull_meV_per_atom": 57, "magnetic_order": "none"}, "notes_on_the_results": {"notes": ["The free electrons' plasma energy is 2.87 eV (2.8 along a, 2.7 along b and 3.1 along c). The plasmon is given for light polarised along c, where the crystal conducts best. With the transitions between bands, the lowest plasmon lies at 8.04 eV, where that polarisation's ε₁ rises through zero and ε₂, with the free electrons' part, is 0.52.", "For light polarised along c, the ε₂ of the transitions between bands is already over 1 at 0.3 eV, the lowest energy that is looked at, so no onset is given. A clear window, in which it stays under 1 just above the plasmon, is looked for only where the plasmon lies under 5 eV.", "Between 0.5 and 5 eV, a small sphere of it in water absorbs with its most prominent peak at 4.48 eV, where its cross-section for each volume is 157 μm² per μm³ and ε is −2.4 + 2.1i for the polarisation that absorbs most. The sphere's plasmon needs ε₁ near −3.5 and a small ε₂."]}, "run_times": {"this_property": ["r²SCAN single point with independent-particle optics (12 atoms, 144 k-points, 219 bands, k·p interpolation between the k-points): 2.9 min on 4 vCPUs (AMD EPYC)."]}}